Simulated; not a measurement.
{"formula": "SnN2Te2", "space_group": "C2/m", "property": "Bader charges", "method": {"name": "r²SCAN+rVV10, with Bader's analysis of the density", "program": "our DFT code", "known_error": "In our tests on over 100 crystals, our DFT code's and VASP's mean charges of an element differed by 0.01 e in the median, and by about 0.3 e at most, in perchlorates, where our DFT code's match a calculation with all the electrons."}, "notes": ["A Bader charge is not an oxidation state: in a salt it's usually smaller, and in an alloy it also counts how the atoms share the space.", "Our own script averages the atoms' charges, and gives any maximum of the density on a bond between two like atoms of a non-metal or metalloid to those atoms.", "Electrons between the atoms, as in an electride, count as an atom's unless the density has a maximum there.", "The values leave out spin–orbit coupling."], "values": {"mean_charges_e": {"Sn": 0.91, "N": -0.02, "Te": -0.44}, "mean_basin_volumes_Å3": {"Sn": 20.2, "N": 19.9, "Te": 42.9}}, "structure": {"cell": {"a": 7.064, "b": 4.099, "c": 10.512, "beta": 98.92}, "sites": [["Sn", "2a", 0, 0, 0], ["N", "4i", 0.0583, 0, 0.4713], ["Te", "4i", 0.3727, 0, 0.1687]], "relaxed_in": "r²SCAN+rVV10", "starting_structure": "a calculated one from the Alexandria database"}, "ground_state": {"method": "r²SCAN+rVV10", "program": "our DFT code", "energy_above_hull_meV_per_atom": 60, "magnetic_order": "none"}, "notes_on_the_results": {"notes": ["The basins leave out 3% of the cell, where the density is under 0.001 electrons per bohr³."]}, "run_times": {"this_property": ["Our DFT code, r²SCAN+rVV10 single point with Bader charges (5 atoms, 576 k-points): 9 s on 16 vCPUs (AMD EPYC)."]}}